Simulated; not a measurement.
{"formula": "ScMgCo4B4", "space_group": "P4/mmm", "property": "relaxed structure and formation energy", "method": {"name": "r²SCAN", "program": "dft", "known_error": "On alloys and other crystals with few anions or none in our tests, it missed measured formation enthalpies by 0.05 eV per atom and volumes by 1.5% on average. Its competing phases and elements may have used any of our builds. Put on one zero, their energies agreed within 0.13 meV per atom in nine of ten, but about one magnetic run in fifty ended in another state."}, "notes": ["A learned potential took the relaxation's first steps, and DFT finished it. No distortion of lower symmetry was looked for, except any that an order of spins or orbitals brings, so the crystal may be unstable against one.", "The hull is built from a list of measured and predicted phases of these elements, in the same method. Most of those were relaxed by a learned potential and then loosely by DFT, which in a few left the potential's cell as it was.", "In our tests the cohesive energies of 22 transition metals missed by 0.4 eV per atom on average, and a compound carries its elements' errors in proportion.", "The states at the Fermi level are averaged over about 0.1 eV.", "A label such as B1 counts that element's sites, in the structure's order.", "Our list of phases has no other structure of this formula, so none was compared.", "r²SCAN puts the magnetic metals Cr, Fe and Co too low in energy beside many of their compounds, so one that has been made can seem unstable, most of all where that element is among its competing phases. In our tests, the formation energies of CoSb, Co₂P, Zr₂Co, HfCo₂, FeGe, FeSi and Cr₃Si lay about 0.1 to 0.2 eV per atom above measured ones, but those of Pt's alloys with Cr or Fe (CrPt₃, FePt, FePt₃ and Fe₃Pt) lay about as far below."], "values": {"formation_energy_eV_per_atom": -0.383, "energy_above_hull_meV_per_atom": 21, "cohesive_energy_eV_per_atom": 5.32, "band_gap_eV": 0.0, "states_at_fermi_level_per_eV_per_atom": 0.45, "unenhanced_sommerfeld_coefficient_mJ_per_K2_per_mol_of_atoms": 1.07, "density_g_per_cm3": 5.86, "volume_Å3_per_atom": 9.87, "magnetic_order": "none", "dimensions_of_bonding": 3, "is_polar": false, "nearest_neighbours_Å": {"B–B": 1.97, "Co–B": 2.02, "Mg–B": 2.64, "Sc–B": 2.65}, "neighbours": {"Sc": "8 B at 2.65 Å, 8 Co at 2.72 Å and 4 Sc at 3.46 Å [2 more B at 3.15 Å]", "Mg": "8 B at 2.64 Å and 8 Co at 2.67 Å [2 more B at 3.10 Å]", "Co": "4 B (2 at 2.02 and 2 at 2.03 Å), 4 Co at 2.44 Å, 2 Mg at 2.67 Å and 2 Sc at 2.72 Å [CoB₄ tetrahedron, angles 106 to 118°]", "B1": "1 B at 1.97 Å, 4 Co at 2.02 Å and 4 Mg at 2.64 Å", "B2": "4 Co at 2.03 Å, 1 B at 2.07 Å and 4 Sc at 2.65 Å"}, "shortest_distances_of_other_pairs_Å": {"Mg–Mg": 3.46}, "lowest_mixture_of_other_formulas": [{"formula": "Mg10Co19B16", "space_group": "I-43m", "share_of_atoms": 0.45, "formation_energy_eV_per_atom": -0.221, "structure_is_by_analogy": true}, {"formula": "ScCo2B2", "space_group": "I4/mmm", "share_of_atoms": 0.3, "formation_energy_eV_per_atom": -0.562, "structure_is_by_analogy": true}, {"formula": "Sc2CoB6", "space_group": "Pbam", "share_of_atoms": 0.18, "formation_energy_eV_per_atom": -0.752, "structure_is_from": "OQMD"}, {"formula": "Co", "share_of_atoms": 0.07}], "energy_above_that_mixture_meV_per_atom": 21}, "structure": {"cell": {"a": 3.456, "c": 8.264}, "sites": [["Sc", "1a", 0, 0, 0], ["Mg", "1d", 0.5, 0.5, 0.5], ["Co", "4i", 0, 0.5, 0.2539], ["B", "2g", 0, 0, 0.3806], ["B", "2h", 0.5, 0.5, 0.1251]], "relaxed_in": "r²SCAN", "before_relaxation": {"source": "a calculated one, made by putting other elements into a structure from the Materials Project or the Crystallography Open Database and relaxing it with the learned potential PET-OMat", "space_group": "P4/mmm", "cell": {"a": 3.484, "c": 8.274}, "sites": [["Sc", "1a", 0, 0, 0], ["Mg", "1d", 0.5, 0.5, 0.5], ["Co", "4i", 0, 0.5, 0.2526], ["B", "2g", 0, 0, 0.3787], ["B", "2h", 0.5, 0.5, 0.1188]]}}, "notes_on_the_results": {"notes": ["The formation energy is relative to hcp Sc (ferromagnetic in r²SCAN, unlike the real metal; the moments lower that metal by about 40 meV per Sc atom), hcp Mg, ferromagnetic fcc Co (lower in r²SCAN than its usual form) and α-rhombohedral B.", "No lower state came from starting with parallel or opposed spins."]}, "run_times": {"relaxation_and_ground_state": ["r²SCAN single point, 10 runs (10 atoms): from 6 s (294 k-points, light settings) to 15 s (294 k-points, spin-polarised, light settings) on 4 vCPUs (AMD EPYC), summing to 1.7 min.", "r²SCAN single point, 2 runs (20 atoms, spin-polarised, light settings): 9 s (196 k-points) and 13 s (147 k-points) on 16 vCPUs (AMD EPYC).", "r²SCAN relaxation (10 atoms, 384 k-points, 6 steps): 15 s on 4 vCPUs (AMD EPYC).", "r²SCAN single point with band energies (10 atoms, 432 k-points, bands at 207 k-points): 8 s on 16 vCPUs (AMD EPYC).", "Together these used 16 vCPU-minutes."]}}